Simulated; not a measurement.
{"formula": "Cs2Zr(IO3)6", "space_group": "R-3", "property": "dielectric response", "method": {"name": "r²SCAN perturbation theory, at 0 K", "program": "dft", "known_error": "In our tests against measurements, in r²SCAN, electronic permittivities under 5, in transition metals' compounds, were typically 10% off (4 crystals), and static ones under 20 were 4% off (85, mostly measured at room temperature)."}, "notes": ["The indices and the reflectance, at normal incidence, hold well below the gap and above the vibrations, and the polarisability is by Clausius and Mossotti's relation. A single permittivity is a mean over directions, and the single index and the reflectance follow from the mean electronic permittivity. The principal indices are listed lowest first, and the birefringence is their spread.", "Tensors have x along a and y in the plane of a and b, and a Born tensor is that of the atom at its site's listed position, with a row for each direction of the field. An element's sites are numbered in the structure's order.", "The listed frequencies are harmonic, at Γ and transverse, with each degenerate set given once. Stability away from Γ wasn't calculated.", "The values leave out spin–orbit coupling.", "The remaining notes are on the crystal's structure and ground state.", "The gap in r²SCAN is typically 20 to 30% too narrow, by our tests."], "values": {"static_permittivity": 12.4, "electronic_permittivity": 3.65, "ionic_permittivity": 8.72, "refractive_index": 1.91, "principal_refractive_indices": [1.904, 1.904, 1.923], "birefringence": 0.019, "reflectance_below_the_gap": 0.098, "electronic_polarisability_Å3_per_formula_unit": 53.8, "static_permittivity_tensor": [[12.0, 0, 0], [0, 12.0, 0], [0, 0, 13.1]], "electronic_permittivity_tensor": [[3.63, 0, 0], [0, 3.63, 0], [0, 0, 3.7]], "born_charges_e": [{"site": "Cs", "mean": 1.42, "tensor": [[1.48, 0.01, 0], [-0.01, 1.48, 0], [0, 0, 1.31]]}, {"site": "Zr", "mean": 6.43, "tensor": [[6.99, 0, 0], [0, 6.99, 0], [0, 0, 5.31]]}, {"site": "I", "mean": 4.03, "tensor": [[3.84, 1.27, -0.07], [1.08, 3.91, 0.09], [-0.02, -0.82, 4.34]]}, {"site": "O1", "mean": -2.26, "tensor": [[-1.29, 0.68, 0.32], [1.42, -3.96, -1.12], [0.39, -0.78, -1.52]]}, {"site": "O2", "mean": -1.61, "tensor": [[-1.06, 0.03, -0.34], [-0.17, -1.14, -0.59], [-0.63, 0.26, -2.65]]}, {"site": "O3", "mean": -1.7, "tensor": [[-1.92, 0.89, 0.64], [0.54, -1.7, -0.33], [0.84, -0.53, -1.49]]}], "infrared_active_frequencies_cm-1": [56, 58, 80, 85, 92, 98, 117, 129, 149, 164, 176, 202, 257, 271, 306, 316, 353, 370, 392, 406, 667, 688, 741, 770, 804, 818], "permittivity_that_each_adds": [1.44, 1.8, 0.8, 0.69, 0.04, 0.03, 0.0, 0.2, 0.98, 0.13, 0.0, 0.07, 0.02, 0.58, 0.06, 0.17, 0.31, 0.17, 0.05, 0.08, 0.74, 0.03, 0.27, 0.03, 0.02, 0.0], "other_optical_frequencies_cm-1": [51, 52, 71, 80, 85, 95, 108, 119, 125, 160, 164, 194, 230, 236, 309, 328, 347, 351, 391, 407, 686, 741, 772, 781, 830, 866], "highest_polar_longitudinal_frequency_cm-1": 836}, "structure": {"cell": {"a": 11.858, "c": 11.83}, "sites": [["Cs", "6c", 0, 0, 0.3377], ["Zr", "3a", 0, 0, 0], ["I", "18f", 0.0187, 0.398, 0.7788], ["O", "18f", 0.0371, 0.1537, 0.1076], ["O", "18f", 0.0362, 0.5793, 0.3574], ["O", "18f", 0.0601, 0.5416, 0.1297]], "relaxed_in": "r²SCAN", "starting_structure": "a measured one from the Crystallography Open Database"}, "ground_state": {"method": "r²SCAN", "program": "dft", "energy_above_hull_meV_per_atom": 0, "magnetic_order": "none"}, "notes_on_the_results": {"notes": ["Of the 8.72 that the ions add to the mean permittivity, 1.80 comes from the vibration at 58 cm⁻¹ (kinetic energy 45% Cs, 32% I and 21% O), 1.44 from that at 56 cm⁻¹ (51% Cs, 30% O and 14% I) and 0.98 from that at 149 cm⁻¹ (69% O, 17% I and 13% Zr). The polar vibrations' mean frequency, weighted by what each adds and taken over inverse squares, is 82 cm⁻¹.", "The lowest optical vibration's kinetic energy is 76% Cs and 15% I, and the highest one's 94% O.", "The structure's symmetry forbids piezoelectricity."]}, "run_times": {"this_property": ["r²SCAN DFPT Γ-point phonons, permittivity and Born charges with their ground state (27 atoms, 3×3×3 k-mesh, further k-points of its own for the field's response): 82 s on 16 vCPUs (Intel Xeon)."]}}